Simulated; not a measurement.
{"formula": "C13H13NO2S", "space_group": "P2_1", "property": "relaxed structure and formation energy", "method": {"name": "r²SCAN+rVV10", "program": "dft", "known_error": "On molecular and organic crystals with hydrogen in our tests, none with a Hubbard U, it put 14 formation energies 0.1 eV per atom below their measured enthalpies, and made volumes 5% too small, on average. Its competing phases and elements may have used any of our builds. Put on one zero, their energies agreed within 0.13 meV per atom in nine of ten, but about one magnetic run in fifty ended in another state."}, "notes": ["The hull is built from a list of measured and predicted phases of these elements, in the same method. Most of those were relaxed by a learned potential and then loosely by DFT, which in a few left the potential's cell as it was.", "The formation energy leaves out zero-point energy, which matters with so much hydrogen.", "The cohesive energy is relative to free atoms, and not to free molecules.", "An organic compound can lie far above the hull and still keep, since its bonds change only over high barriers.", "The groups are judged by their atoms' distances, and leave out bonds to metals.", "A label such as C1 counts that element's sites, in the structure's order.", "The formation energy is relative to graphite, H₂ molecules, O₂ molecules, N₂ molecules and orthorhombic S₈.", "Our list of phases has no other structure of this formula, so none was compared.", "In a crystal of molecules, the gap in r²SCAN+rVV10 was typically 35 to 45% narrower than by G₀W₀ in our tests."], "structure": {"cell": {"a": 5.416, "b": 7.932, "c": 13.321, "beta": 98.15}, "sites": [["C", "2a", -0.0116, 0, 0.4832], ["C", "2a", 0.0344, 0.5727, 0.951], ["C", "2a", 0.1017, 0.9374, 0.4031], ["C", "2a", 0.0979, 0.9765, 0.5824], ["C", "2a", 0.1995, 0.6696, 0.9074], ["C", "2a", 0.3245, 0.8896, 0.6049], ["C", "2a", 0.3317, 0.8521, 0.4248], ["C", "2a", 0.3556, 0.7042, 0.0781], ["C", "2a", 0.3827, 0.7451, 0.9803], ["C", "2a", 0.3821, 0.2591, 0.2708], ["C", "2a", 0.4408, 0.8283, 0.5261], ["C", "2a", 0.459, 0.7915, 0.3437], ["C", "2a", 0.4845, 0.2586, 0.827], ["H", "2a", 0.0096, 0.0257, 0.6446], ["H", "2a", 0.1241, 0.0018, 0.0849], ["H", "2a", 0.1057, 0.9078, 0.2626], ["H", "2a", 0.1867, 0.5669, 0.5336], ["H", "2a", 0.1879, 0.6874, 0.8263], ["H", "2a", 0.2158, 0.3003, 0.3019], ["H", "2a", 0.3409, 0.2563, 0.1886], ["H", "2a", 0.3713, 0.3653, 0.8461], ["H", "2a", 0.3549, 0.1581, 0.7973], ["H", "2a", 0.3607, 0.2297, 0.6348], ["H", "2a", 0.3835, 0.2612, 0.4598], ["H", "2a", 0.4362, 0.1334, 0.2995], ["H", "2a", 0.5292, 0.8285, 0.9626], ["O", "2a", 0.0104, 0.4597, 0.6925], ["O", "2a", 0.4158, 0.8739, 0.7051], ["N", "2a", 0.3676, 0.8129, 0.2502], ["S", "2a", 0.1021, 0.5737, 0.0806]], "relaxed_in": "r²SCAN+rVV10", "before_relaxation": {"source": "a measured one from the Crystallography Open Database", "space_group": "P2_1", "cell": {"a": 5.633, "b": 8.167, "c": 13.484, "beta": 96.8}, "sites": [["C", "2a", 0.0018, 0, 0.4826], ["C", "2a", 0.0446, 0.5845, 0.956], ["C", "2a", 0.1068, 0.9382, 0.4026], ["C", "2a", 0.1073, 0.9775, 0.578], ["C", "2a", 0.1949, 0.6776, 0.9112], ["C", "2a", 0.3232, 0.8937, 0.5977], ["C", "2a", 0.3252, 0.8556, 0.42], ["C", "2a", 0.3511, 0.7099, 0.0777], ["C", "2a", 0.3783, 0.7524, 0.9797], ["C", "2a", 0.3944, 0.2715, 0.2794], ["C", "2a", 0.4302, 0.8329, 0.5188], ["C", "2a", 0.4485, 0.796, 0.3382], ["C", "2a", 0.4937, 0.2596, 0.8305], ["H", "2a", 0.0337, 0.0188, 0.6309], ["H", "2a", 0.0821, 0.0269, 0.0781], ["H", "2a", 0.114, 0.9107, 0.257], ["H", "2a", 0.1417, 0.5571, 0.5289], ["H", "2a", 0.1822, 0.6927, 0.8424], ["H", "2a", 0.2617, 0.3058, 0.3128], ["H", "2a", 0.3486, 0.2723, 0.2085], ["H", "2a", 0.3861, 0.3456, 0.8468], ["H", "2a", 0.3975, 0.1669, 0.805], ["H", "2a", 0.4079, 0.24, 0.6472], ["H", "2a", 0.4262, 0.2762, 0.4689], ["H", "2a", 0.4413, 0.1628, 0.3004], ["H", "2a", 0.4986, 0.8199, 0.9611], ["O", "2a", 0.006, 0.461, 0.6917], ["O", "2a", 0.4121, 0.8796, 0.6967], ["N", "2a", 0.3655, 0.8182, 0.2467], ["S", "2a", 0.1105, 0.583, 0.0823]]}}, "values": {"formation_energy_eV_per_atom": -0.114, "energy_above_hull_meV_per_atom": 223, "cohesive_energy_eV_per_atom": 4.92, "band_gap_eV": 2.51, "gap_is_direct": true, "least_direct_gap_eV": 2.51, "density_g_per_cm3": 1.45, "volume_Å3_per_atom": 9.44, "magnetic_order": "none", "covalent_groups_of_non_metals_per_formula_unit": {"C13H13NO2S": 1}, "dimensions_of_bonding": 0, "is_polar": true, "nearest_neighbours_Å": {"H–O": 1.01, "C–H": 1.08, "C–N": 1.28, "C–O": 1.34, "C–C": 1.37, "C–S": 1.71}, "neighbours": {"C1, C4, C5, C9 and C11": "1 H at 1.08 to 1.09 Å and 2 C at 1.37 to 1.42 Å (C–C–C 112 to 121°)", "C2": "1 H at 1.08 Å, 1 C at 1.37 Å and 1 S at 1.71 Å (C–C–S 111°)", "C3 and C6": "1 O at 1.34 to 1.36 Å and 2 C at 1.39 to 1.41 Å", "C7": "3 C (2 at 1.41 and 1 at 1.44 Å)", "C8": "2 C at 1.37 and 1.49 Å (128° apart) and 1 S at 1.72 Å", "C10": "3 H at 1.09 Å and 1 O at 1.43 Å", "C12": "1 H at 1.09 Å, 1 N at 1.28 Å and 1 C at 1.44 Å (N–C–C 121°)", "C13": "2 H at 1.10 Å (107° apart), 1 N at 1.45 Å and 1 C at 1.49 Å (N–C–C 112°)", "H1, H2, H4, H5, H6, H7, H8, H9, H10, H11, H12 and H13": "1 C at 1.08 to 1.10 Å", "H3": "1 O at 1.01 Å, facing 1 N at 1.64 Å (O–H···N 150°)", "O1": "1 H at 1.01 Å and 1 C at 1.34 Å", "O2": "2 C at 1.36 and 1.43 Å (116° apart)", "N": "2 C at 1.28 and 1.45 Å (118° apart)", "S": "2 C at 1.71 and 1.72 Å (92° apart)"}, "lowest_mixture_of_other_formulas": [{"formula": "C", "share_of_atoms": 0.392}, {"formula": "CH4", "space_group": "I-43m", "share_of_atoms": 0.208, "formation_energy_eV_per_atom": -0.258, "structure_is_from": "the Materials Project"}, {"formula": "H2O", "space_group": "R-3", "share_of_atoms": 0.2, "formation_energy_eV_per_atom": -1.067, "structure_is_from": "the Materials Project"}, {"formula": "(NH4)2S", "space_group": "Fm-3m", "share_of_atoms": 0.138, "formation_energy_eV_per_atom": -0.377, "structure_is_from": "OQMD"}, {"formula": "(NH4)2S5", "space_group": "P2_1/c", "share_of_atoms": 0.062, "formation_energy_eV_per_atom": -0.3, "structure_is_from": "the Materials Project"}], "energy_above_that_mixture_meV_per_atom": 223}, "measured": ["Measured at an unlisted temperature: a = 5.633 Å, b = 8.167 Å, c = 13.484 Å and β = 96.80° (Kantar et al., Acta Crystallographica E, 2012; COD 2236777). The relaxed volume is 8.0% smaller. In the measured cell, the relaxed fractional coordinates put every atom but H within 0.15 Å of its measured place, and every H within 0.30 Å. A measured place of H is often rough, above all where it was found with X-rays, which hardly see H and put it too near the atom that it is bonded to."], "notes_on_the_results": {"notes": ["DFT reaches this structure both by itself and after a learned potential has taken the relaxation's first steps. No distortion of lower symmetry was looked for, except any that an order of spins or orbitals brings, so the crystal may be unstable against one.", "Its volume ends 8% smaller than in the measured structure from which it began. The calculation leaves out thermal and zero-point expansion.", "The strongest bonds, judged by their lengths, form separate C₁₃H₁₃O₂NS groups, and the shortest contact between those is H–H at 2.30 Å. Between atoms other than H it is C–O at 3.27 Å.", "No moments survive from a start with parallel spins.", "The band gap is direct, at the zone-boundary point k = (0, 0, 0.5). Here k is in the reciprocal axes of the conventional cell."]}, "run_times": {"relaxation_and_ground_state": ["The learned potential PET-MAD, first guess at the structure, which DFT may not use (60 atoms): 26 s on 4 vCPUs (Intel Xeon).", "r²SCAN+rVV10 single point, 2 runs (60 atoms, 16 k-points, spin-polarised): 22 to 25 s each on 16 vCPUs (Intel Xeon).", "r²SCAN+rVV10 relaxation, 4 runs (60 atoms): from 26 s (12 k-points, 11 steps) to 42 s (72 k-points, 2 steps) on 16 vCPUs (Intel Xeon), summing to 2.4 min.", "r²SCAN+rVV10 single point with band energies, 2 runs (60 atoms, 24 k-points): 21 s (bands at 22 k-points) and 26 s (bands at 56 k-points) on 16 vCPUs (Intel Xeon).", "Together these used 65 vCPU-minutes."]}}